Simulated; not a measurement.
{"formula": "RuGe", "space_group": "P2_13", "property": "relaxed structure and ground state", "method": {"name": "optB88-vdW", "program": "VASP 6.6.1", "in_general": "The crystal is relaxed with density functional theory in VASP, a plane-wave PAW code, using optB88-vdW, a nonlocal van der Waals functional, with spin. DFT starts from a learned potential's guess (PET-MAD or PET-OMat) where that lies near the starting structure, and from the starting structure too where the guess goes far. A few collinear magnetic orders are tried wherever a moment survives, and the relaxation keeps the starting symmetry unless such an order lowers it. All this is at 0 K, for perfectly ordered crystals, without zero-point energy, spin–orbit coupling or a Hubbard U. VASP gives the energies, forces and stresses, and our own optimiser moves the atoms and the cell, with the stress corrected for the finite cutoff."}, "values": {"volume_Å3_per_atom": 14.73, "density_g_per_cm3": 9.79, "formation_energy_eV_per_atom": -0.202, "band_gap_eV": 0.11, "least_direct_gap_eV": 0.21, "magnetic_order": "none"}, "structure": {"cell": {"a": 4.902}, "sites": [["Ru", "4a", 0.3738, 0.3738, 0.3738], ["Ge", "4a", 0.6645, 0.6645, 0.6645]], "relaxed_in": "optB88-vdW", "starting_structure": "a calculated one from the Materials Project", "before_relaxation": {"space_group": "P2_13", "cell": {"a": 4.857}, "sites": [["Ru", "4a", 0.3725, 0.3725, 0.3725], ["Ge", "4a", 0.664, 0.664, 0.664]]}}, "notes_on_the_results": {"notes": ["Relaxed RuGe: space group P2_13, 8 atoms in the primitive cell, 14.73 Å³ per atom, 9.79 g/cm³", "Neighbours: Ru has 7 Ge (1 at 2.47, 3 at 2.49 and 3 at 2.84 Å) and 6 Ru at 3.00 Å. Ge has 7 Ru (1 at 2.47, 3 at 2.49 and 3 at 2.84 Å). The shortest Ge–Ge distance is 3.05 Å.", "Formation energy: −0.202 eV per atom, from hcp Ru (space group P6_3/mmc) and Ge (space group Fd-3m).", "Magnetism: no moments survive from a start with parallel spins.", "Band gap (optB88-vdW): 0.11 eV, indirect, from a point near k = (0.21, 0, 0) to a point near k = (0.25, 0.25, 0). The least direct gap is 0.21 eV, at a point near k = (0.27, 0.16, 0). Here k is in the reciprocal axes of the conventional cell."]}, "run_times": {"this_calculation": ["VASP, optB88-vdW single point, 3 runs (8 atoms): from 42 s (256 k-points) to 2.6 min (54 k-points, spin-polarised, light settings) on 16 vCPUs (AMD EPYC), summing to 4.0 min.", "The learned potential PET-OMat, finite-difference Hessian to precondition DFT's relaxation (8 atoms): 10 s on 4 vCPUs (AMD EPYC).", "VASP, optB88-vdW relaxation (8 atoms, 5×5×5 k-mesh, 3 steps): 89 s on 16 vCPUs (AMD EPYC).", "VASP, optB88-vdW single point with band energies (8 atoms, 250 k-points, bands at 131 k-points): 1.9 min on 16 vCPUs (AMD EPYC).", "Together these used 2.0 vCPU-hours."]}}